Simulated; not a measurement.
{"formula": "Ba2Ni5Si4", "space_group": "C2/m", "property": "plasma frequency and Fermi velocity", "method": {"name": "r²SCAN", "program": "The DFT code and BoltzTraP2 26.3.1", "known_error": "In our tests on 28 metals, its plasma frequencies missed the measured ones by 13% in the median and were mostly too high, most of all in the magnets Fe and FeSn, at 1.7 and 2.6 times the measured."}, "notes": ["BoltzTraP2 interpolated the bands from 2093 irreducible k-points. The sums over the Fermi surface are at 300 K, without spin–orbit coupling. The plasma frequency is Drude's, unscreened. All electrons are taken to have one mean free path λ, which isn't calculated. Correlations that make electrons heavier are left out."], "structure": {"cell": {"a": 12.304, "b": 3.959, "c": 9.407, "beta": 118.62}, "sites": [["Ba", "4i", 0.3251, 0, 0.356], ["Ni", "2a", 0, 0, 0], ["Ni", "4i", 0.1714, 0, 0.9331], ["Ni", "4i", 0.4539, 0, 0.8026], ["Si", "4i", 0.0252, 0, 0.2835], ["Si", "4i", 0.3634, 0, 0.9615]], "relaxed_in": "r²SCAN", "starting_structure": "a calculated one, made by putting other elements into a structure from the Materials Project or the Crystallography Open Database and relaxing it with the learned potential PET-OMat"}, "values": {"plasma_frequency_eV": 3.01, "rms_fermi_velocity_1e5_m_per_s": 3.77, "resistivity_times_mean_free_path_1e-16_ohm_m2": 22.3, "lowest_plasma_frequency_eV": 1.89, "highest_plasma_frequency_eV": 4.31, "resistivity_times_mean_free_path_along_best_axis_1e-16_ohm_m2": 12.3, "resistivity_times_mean_free_path_along_worst_axis_1e-16_ohm_m2": 46.4}, "ground_state": {"method": "r²SCAN", "program": "dft", "energy_above_hull_meV_per_atom": 8, "magnetic_order": "none"}, "notes_on_the_results": {"notes": ["The plasma frequency is 4.31 eV along b, 2.26 at 2° from [10−1] and 1.89 at 19° from [101], with a root mean square of 3.01. On their own k-mesh, these sums have 0.45 states per eV and atom at the Fermi level.", "The resistivity times λ is 12.3 × 10⁻¹⁶ Ω m² along b, 31.9 at 12° from a and 46.4 at 12° from the normal to the ab plane, with a harmonic mean of 22.3."]}, "run_times": {"this_property": ["r²SCAN single point with band energies, 8 runs (11 atoms, 240 k-points): from 14 s (bands at 111 k-points) to 27 s (bands at 1,046 k-points) on 16 vCPUs (AMD EPYC), summing to 2.9 min.", "BoltzTraP2, band interpolation and Boltzmann transport, 4 runs (11 atoms, 6 bands): from 4 s (111 irreducible k-points) to 18 s (2,093 irreducible k-points) on 4 vCPUs (AMD EPYC), summing to 33 s.", "Together these used 49 vCPU-minutes."]}}